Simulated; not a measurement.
{"formula": "Ca6N3Br2Cl", "space_group": "P-3m1", "property": "refractive index and optical absorption", "method": {"name": "r²SCAN by independent particles, moved to HSE06's gap, without excitons, local fields, phonons or spin–orbit coupling", "program": "dft", "known_error": "In our tests on 54 crystals with direct gaps over 1.2 eV, it missed the refractive index measured below the gap by 3% on average, while Abbe numbers were about a quarter too high, and absorption near the edge was often only half the measured."}, "notes": ["The onsets share the error of HSE06's gap. In our tests on 150 semiconductors to which it gave 1 to 4 eV, HSE06 missed the measured gap by 0.3 eV on average, and was up to about 1 eV too narrow in ionic ones.", "The remaining notes are on the crystal's structure and ground state.", "The gap in r²SCAN is typically 20 to 30% too narrow, by our tests."], "structure": {"cell": {"a": 3.684, "c": 20.294}, "sites": [["Ca", "2c", 0, 0, 0.2789], ["Ca", "2d", "1/3", "2/3", 0.0599], ["Ca", "2d", "1/3", "2/3", 0.6012], ["N", "1a", 0, 0, 0], ["N", "2d", "1/3", "2/3", 0.3389], ["Br", "2d", "1/3", "2/3", 0.8306], ["Cl", "1b", 0, 0, 0.5]], "relaxed_in": "r²SCAN", "starting_structure": "a calculated one from the Materials Project"}, "values": {"refractive_index_at_long_wavelengths": 2.07, "electronic_permittivity": 4.31, "refractive_index_at_589_nm": 2.16, "refractive_index_at_589_nm_by_polarisation": {"across c": 2.15, "along c": 2.17}, "birefringence_at_long_wavelengths": 0.024, "birefringence_at_589_nm": 0.023, "abbe_number": 17, "onset_of_direct_absorption_at_1_per_μm_eV": 3.56, "onset_above_band_gap_eV": 0.02, "onset_of_direct_absorption_at_10_per_μm_eV": 4.0, "direct_absorption_at_589_nm_per_μm": 0, "efficiency_of_an_ideal_solar_cell_0.5_μm_thick_by_direct_absorption_percent": 1.0}, "ground_state": {"method": "r²SCAN", "program": "dft", "energy_above_hull_meV_per_atom": 1, "magnetic_order": "none"}, "notes_on_the_results": {"notes": ["Every transition is moved up by 0.77 eV, which makes the least direct gap 3.54 eV, as in HSE06. That is also its band gap.", "The transition across r²SCAN's least direct gap, at M, is weak: its Kane energy 2|p|²/m is 0.46 eV, as a mean over polarisations (0.69 across c and 0.00 along c). That is summed over the 3 transitions within about 0.03 eV of the lowest. The first transition at that point whose mean Kane energy is 1 eV or more lies 0.51 eV higher.", "Some polarisation reaches 1 per μm at 3.55 eV, and at 3.63 eV all of them do, a spread of 0.09 eV. By axis, it is first reached at 3.55 eV across c and 3.63 eV along c.", "Up to 11 eV, the mean ε₂, smoothed by 0.1 eV, has peaks of 5.3 at 5.3 eV, 4.1 at 6.9 eV and 6.4 at 9.3 eV."]}, "run_times": {"this_property": ["HSE06 single point with band energies (12 atoms, 36 k-points, bands at 3 k-points): 19 s on 16 vCPUs (AMD EPYC).", "r²SCAN single point with independent-particle optics (12 atoms, 144 k-points, 125 bands, k·p interpolation between the k-points): 56 s on 4 vCPUs (Intel Xeon).", "r²SCAN single point with independent-particle optics (12 atoms, 144 k-points, 1 k-point for the optics, 53 empty bands): 17 s on 4 vCPUs (Intel Xeon).", "Together these used 9.9 vCPU-minutes."]}}